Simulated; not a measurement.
{"series": "Wet etching by water, with 2 further water molecules: Si(OH)₃ bound to N", "what_changes": "the group that leaves", "about": "These values are gathered from the members' own records, and the series may have further members that aren't given here. A pair of members is compared in the methods that have both. The methods disagree on it if two put it in opposite orders, each by more than any stated margin, and it's otherwise too close to tell if one is within that margin. Signs are counted likewise. A percentage is null where the mean size is within the margin. Agreement between methods doesn't show that they're right.", "quantities": [{"quantity": "the free-energy barrier at 25 °C, in kJ/mol, as the largest rise from the separate reactants, their complex or an intermediate", "methods_and_checks": ["Each cluster is a free molecule, whose name gives the bond that breaks after a dash, or as atoms 1 and 2 of its SMILES, and one step's rate isn't a film's etch rate. The functionals' values are def2-TZVPD single points by PySCF 2.15.1, in SMD water unless another continuum is named, on B3LYP-D4's structures, which a learned potential proposed, and with B3LYP-D4's vibrations. Any CCSD(T) is Psi4 1.11's DLPNO, with MP2's correction to the basis limit and ωB97M-V's solvation. The separate reactants are the cluster alone, and the etchant with its waters, each at 1 mol/L but for water, which is pure. Every method's barrier is along the path whose top is the lowest found by ωB97M-V, though it may start from a minimum beside that path, and every method's highest free energy is on that same path, which needn't be the lowest by the other methods. These calculations missed their check against measurements. ωB97M-V's barriers are 13 kJ/mol (17%) off on average for molecules in water, and order 49 of 53 clearly different pairs rightly, but its differences are about as far off as the measured ones are large. Against films' etch rates it's 27 kJ/mol (30%) off for Si, Ge and their compounds, and 44 (54%) too low for metals' oxides. It orders only 24 of 35 clear pairs of films rightly, and wrongly makes nitride faster than silica in dilute HF, and Ge slower than Si in H₂O₂."], "members": [{"member": "Si(OH)₃–NH₂", "note": "Associative.", "ωB97M-V": 60.3, "PBE0-D3(BJ)": 50.0, "r²SCAN-D4": 38.3, "LC-ωPBE-D3(BJ)": 54.8, "CCSD(T)": 68.1, "ωB97M-V in C-PCM": 63.8}, {"member": "Si(OH)₃–NHSiH₃", "note": "Associative.", "ωB97M-V": 93.5, "PBE0-D3(BJ)": 85.3, "r²SCAN-D4": 73.4, "LC-ωPBE-D3(BJ)": 88.6, "CCSD(T)": 103.8, "ωB97M-V in C-PCM": 96.1}], "agreement": {"margin": 4.0, "all methods": {"on_each_member's_sign": {"agree": 2, "disagree": 0}, "on_each_pair's_order": {"agree": 1, "disagree": 0}}, "PBE0-D3(BJ) against ωB97M-V": {"on_each_member's_sign": {"agree": 2, "disagree": 0}, "on_each_pair's_order": {"agree": 1, "disagree": 0}, "mean_difference": -9.25, "mean_absolute_difference_as_percent_of_the_mean_size": 12.0, "mean_absolute_difference_in_changes_between_members_as_percent_of_their_mean_size": 6.3}, "r²SCAN-D4 against ωB97M-V": {"on_each_member's_sign": {"agree": 2, "disagree": 0}, "on_each_pair's_order": {"agree": 1, "disagree": 0}, "mean_difference": -21.0, "mean_absolute_difference_as_percent_of_the_mean_size": 27.4, "mean_absolute_difference_in_changes_between_members_as_percent_of_their_mean_size": 5.7}, "LC-ωPBE-D3(BJ) against ωB97M-V": {"on_each_member's_sign": {"agree": 2, "disagree": 0}, "on_each_pair's_order": {"agree": 1, "disagree": 0}, "mean_difference": -5.2, "mean_absolute_difference_as_percent_of_the_mean_size": 6.8, "mean_absolute_difference_in_changes_between_members_as_percent_of_their_mean_size": 1.8}, "CCSD(T) against ωB97M-V": {"on_each_member's_sign": {"agree": 2, "disagree": 0}, "on_each_pair's_order": {"agree": 1, "disagree": 0}, "mean_difference": 9.05, "mean_absolute_difference_as_percent_of_the_mean_size": 11.8, "mean_absolute_difference_in_changes_between_members_as_percent_of_their_mean_size": 7.5}, "ωB97M-V in C-PCM against ωB97M-V": {"on_each_member's_sign": {"agree": 2, "disagree": 0}, "on_each_pair's_order": {"agree": 1, "disagree": 0}, "mean_difference": 3.05, "mean_absolute_difference_as_percent_of_the_mean_size": 4.0, "mean_absolute_difference_in_changes_between_members_as_percent_of_their_mean_size": 2.7}}}, {"quantity": "the path's highest free energy above the separate reactants at 25 °C, in kJ/mol", "methods_and_checks": ["Each cluster is a free molecule, whose name gives the bond that breaks after a dash, or as atoms 1 and 2 of its SMILES, and one step's rate isn't a film's etch rate. The functionals' values are def2-TZVPD single points by PySCF 2.15.1, in SMD water unless another continuum is named, on B3LYP-D4's structures, which a learned potential proposed, and with B3LYP-D4's vibrations. Any CCSD(T) is Psi4 1.11's DLPNO, with MP2's correction to the basis limit and ωB97M-V's solvation. The separate reactants are the cluster alone, and the etchant with its waters, each at 1 mol/L but for water, which is pure. Every method's barrier is along the path whose top is the lowest found by ωB97M-V, though it may start from a minimum beside that path, and every method's highest free energy is on that same path, which needn't be the lowest by the other methods. These calculations missed their check against measurements. ωB97M-V's barriers are 13 kJ/mol (17%) off on average for molecules in water, and order 49 of 53 clearly different pairs rightly, but its differences are about as far off as the measured ones are large. Against films' etch rates it's 27 kJ/mol (30%) off for Si, Ge and their compounds, and 44 (54%) too low for metals' oxides. It orders only 24 of 35 clear pairs of films rightly, and wrongly makes nitride faster than silica in dilute HF, and Ge slower than Si in H₂O₂."], "members": [{"member": "Si(OH)₃–NH₂", "ωB97M-V": 60.3, "PBE0-D3(BJ)": 50.0, "r²SCAN-D4": 38.0, "LC-ωPBE-D3(BJ)": 54.8, "CCSD(T)": 68.1, "ωB97M-V in C-PCM": 63.8}, {"member": "Si(OH)₃–NHSiH₃", "ωB97M-V": 93.5, "PBE0-D3(BJ)": 85.3, "r²SCAN-D4": 73.4, "LC-ωPBE-D3(BJ)": 88.6, "CCSD(T)": 103.8, "ωB97M-V in C-PCM": 96.1}], "agreement": {"margin": 4.0, "all methods": {"on_each_member's_sign": {"agree": 2, "disagree": 0}, "on_each_pair's_order": {"agree": 1, "disagree": 0}}, "PBE0-D3(BJ) against ωB97M-V": {"on_each_member's_sign": {"agree": 2, "disagree": 0}, "on_each_pair's_order": {"agree": 1, "disagree": 0}, "mean_difference": -9.25, "mean_absolute_difference_as_percent_of_the_mean_size": 12.0, "mean_absolute_difference_in_changes_between_members_as_percent_of_their_mean_size": 6.3}, "r²SCAN-D4 against ωB97M-V": {"on_each_member's_sign": {"agree": 2, "disagree": 0}, "on_each_pair's_order": {"agree": 1, "disagree": 0}, "mean_difference": -21.2, "mean_absolute_difference_as_percent_of_the_mean_size": 27.6, "mean_absolute_difference_in_changes_between_members_as_percent_of_their_mean_size": 6.6}, "LC-ωPBE-D3(BJ) against ωB97M-V": {"on_each_member's_sign": {"agree": 2, "disagree": 0}, "on_each_pair's_order": {"agree": 1, "disagree": 0}, "mean_difference": -5.2, "mean_absolute_difference_as_percent_of_the_mean_size": 6.8, "mean_absolute_difference_in_changes_between_members_as_percent_of_their_mean_size": 1.8}, "CCSD(T) against ωB97M-V": {"on_each_member's_sign": {"agree": 2, "disagree": 0}, "on_each_pair's_order": {"agree": 1, "disagree": 0}, "mean_difference": 9.05, "mean_absolute_difference_as_percent_of_the_mean_size": 11.8, "mean_absolute_difference_in_changes_between_members_as_percent_of_their_mean_size": 7.5}, "ωB97M-V in C-PCM against ωB97M-V": {"on_each_member's_sign": {"agree": 2, "disagree": 0}, "on_each_pair's_order": {"agree": 1, "disagree": 0}, "mean_difference": 3.05, "mean_absolute_difference_as_percent_of_the_mean_size": 4.0, "mean_absolute_difference_in_changes_between_members_as_percent_of_their_mean_size": 2.7}}}, {"quantity": "the free energy of the whole reaction with the neutral reagent, between separate molecules with no explicit water at 25 °C, in kJ/mol", "methods_and_checks": ["Each cluster is a free molecule, whose name gives the bond that breaks after a dash, or as atoms 1 and 2 of its SMILES, and one step's rate isn't a film's etch rate. The functionals' values are def2-TZVPD single points by PySCF 2.15.1, in SMD water unless another continuum is named, on B3LYP-D4's structures, which a learned potential proposed, and with B3LYP-D4's vibrations. Any CCSD(T) is Psi4 1.11's DLPNO, with MP2's correction to the basis limit and ωB97M-V's solvation. The separate reactants are the cluster alone, and the etchant with its waters, each at 1 mol/L but for water, which is pure.", "Against eight measured equilibria, ωB97M-V's net reactions are 28 kJ/mol (109%) too favourable for the four in which HF replaces a borate's OH, and 6 (47%) off on average for the rest."], "members": [{"member": "Si(OH)₃–NH₂", "ωB97M-V": -44.4, "PBE0-D3(BJ)": -42.2, "r²SCAN-D4": -47.3, "LC-ωPBE-D3(BJ)": -41.1, "CCSD(T)": -44.9, "ωB97M-V in C-PCM": -50.0}, {"member": "Si(OH)₃–NHSiH₃", "ωB97M-V": -37.4, "PBE0-D3(BJ)": -35.2, "r²SCAN-D4": -40.4, "LC-ωPBE-D3(BJ)": -33.6, "CCSD(T)": -36.3, "ωB97M-V in C-PCM": -41.5}], "agreement": {"margin": 4.0, "all methods": {"on_each_member's_sign": {"agree": 2, "disagree": 0}, "on_each_pair's_order": {"agree": 1, "disagree": 0}}, "PBE0-D3(BJ) against ωB97M-V": {"on_each_member's_sign": {"agree": 2, "disagree": 0}, "on_each_pair's_order": {"agree": 1, "disagree": 0}, "mean_difference": 2.2, "mean_absolute_difference_as_percent_of_the_mean_size": 5.4, "mean_absolute_difference_in_changes_between_members_as_percent_of_their_mean_size": 0.0}, "r²SCAN-D4 against ωB97M-V": {"on_each_member's_sign": {"agree": 2, "disagree": 0}, "on_each_pair's_order": {"agree": 1, "disagree": 0}, "mean_difference": -2.95, "mean_absolute_difference_as_percent_of_the_mean_size": 7.2, "mean_absolute_difference_in_changes_between_members_as_percent_of_their_mean_size": 1.4}, "LC-ωPBE-D3(BJ) against ωB97M-V": {"on_each_member's_sign": {"agree": 2, "disagree": 0}, "on_each_pair's_order": {"agree": 1, "disagree": 0}, "mean_difference": 3.55, "mean_absolute_difference_as_percent_of_the_mean_size": 8.7, "mean_absolute_difference_in_changes_between_members_as_percent_of_their_mean_size": 7.1}, "CCSD(T) against ωB97M-V": {"on_each_member's_sign": {"agree": 2, "disagree": 0}, "on_each_pair's_order": {"agree": 1, "disagree": 0}, "mean_difference": 0.3, "mean_absolute_difference_as_percent_of_the_mean_size": 2.0, "mean_absolute_difference_in_changes_between_members_as_percent_of_their_mean_size": 22.9}, "ωB97M-V in C-PCM against ωB97M-V": {"on_each_member's_sign": {"agree": 2, "disagree": 0}, "on_each_pair's_order": {"agree": 1, "disagree": 0}, "mean_difference": -4.85, "mean_absolute_difference_as_percent_of_the_mean_size": 11.9, "mean_absolute_difference_in_changes_between_members_as_percent_of_their_mean_size": 21.4}}}]}